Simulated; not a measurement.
{"formula": "LiV3O8", "space_group": "P2_1/m", "property": "the optical frequencies, with the atoms that move in each", "method": {"name": "lattice dynamics at Γ, starting from the crystal as relaxed in HSE06+D3", "program": "our DFT code", "run_in": "HSE06+D3", "as_run": ["Our DFT code calculated the vibrations at Γ by perturbation theory in HSE06+D3, for the relaxed crystal. The force constants come from a coarser k-mesh than usual, and are corrected by the change that r²SCAN shows between the two."], "in_general": "The harmonic frequencies at the zone centre of the primitive cell are calculated in the ground state's own method and magnetic order, for a metal or an insulator. They leave out the longitudinal shift, anharmonicity and the rest of the zone, so they can't show that a crystal is stable. Against 15 or more crystals' measurements, r²SCAN's and HSE06's highest frequency was typically 2 or 3% off, more if soft. Our DFT code gives the force constants, or VASP the forces on displaced atoms, from which our own scripts take them. The scripts impose the crystal's symmetry and the acoustic sum rule, and find the modes."}, "notes": ["Our DFT code calculated the vibrations at Γ by perturbation theory in HSE06+D3, for the relaxed crystal. The force constants come from a coarser k-mesh than usual, and are corrected by the change that r²SCAN shows between the two."], "caution": "Some of these results are doubtful; see the notes after them.", "values": {"lowest_optical_vibration_at_Γ_in_cm⁻¹": -32, "highest_vibration_at_Γ_without_the_longitudinal_shift_in_cm⁻¹": 1125}, "structure": {"cell": {"a": 6.536, "b": 3.525, "c": 11.607, "beta": 104.6}, "sites": [["Li", "2e", 0.1836, 0.25, 0.1808], ["V", "2e", 0.6987, 0.25, 0.0376], ["V", "2e", 0.7302, 0.25, 0.3076], ["V", "2e", 0.8657, 0.25, 0.5814], ["O", "2e", 0.0553, 0.25, 0.4278], ["O", "2e", 0.1802, 0.25, 0.676], ["O", "2e", 0.3913, 0.25, 0.9595], ["O", "2e", 0.503, 0.25, 0.2197], ["O", "2e", 0.6644, 0.25, 0.45], ["O", "2e", 0.7559, 0.25, 0.6876], ["O", "2e", 0.8256, 0.25, 0.9374], ["O", "2e", 0.8772, 0.25, 0.1728]], "relaxed_in": "HSE06+D3", "starting_structure": "a calculated one from the Materials Project"}, "notes_on_the_results": {"notes": ["Optical vibrations at Γ in cm⁻¹, each with the element that has the largest share of its kinetic energy: 32i (95% Li), 31i (94% Li), 75 (76% V), 80 (56% O), 84 (68% V), 87 (51% V), 111 (73% V), 121 (62% V), 149 (74% V), 154 (48% O), 156 (49% V), 185 (66% V), 187 (61% Li), 189 (71% Li), 208 (50% O), 223 (87% O), 224 (64% O), 228 (52% O), 232 (55% O), 244 (73% O), 254 (89% O), 254 (83% O), 261 (87% O), 264 (70% O), 271 (82% O), 272 (68% O), 281 (79% O), 281 (67% O), 285 (87% O), 293 (71% O), 298 (80% O), 300 (81% O), 321 (79% O), 326 (73% O), 327 (90% O), 328 (92% O), 330 (91% O), 339 (75% O), 355 (58% O), 393 (52% Li), 394 (73% O), 409 (65% O), 424 (55% Li), 467 (83% O), 478 (94% O), 482 (86% O), 502 (89% O), 503 (90% O), 515 (95% O), 526 (83% O), 550 (84% O), 552 (84% O), 568 (99% O), 597 (75% O), 628 (69% O), 651 (98% O), 668 (64% O), 688 (99% O), 743 (87% O), 757 (81% O), 770 (97% O), 851 (74% O), 876 (82% O), 1028 (75% O), 1043 (76% O), 1060 (75% O), 1064 (75% O), 1107 (74% O), 1125 (74% O). In a polar crystal these are the transverse frequencies.", "The lowest frequency is too near zero to tell whether the crystal would distort, since for such a vibration a real one under 48 cm⁻¹ can't be told from an imaginary one.", "With an imaginary vibration, no element's frequency in step with its copies is given, nor the root mean square of all."], "on_the_method": {"caveats": ["The lowest frequency is too near zero to tell whether the crystal would distort, since for such a vibration a real one under 48 cm⁻¹ can't be told from an imaginary one."]}}, "run_times": {"this_calculation": ["Our DFT code, HSE06+D3 DFPT Γ-point phonons with their ground state (24 atoms, 18 k-points): 32 min on 16 vCPUs (AMD EPYC).", "Our DFT code, r²SCAN DFPT Γ-point phonons with their ground state, 2 runs (24 atoms): 51 s (18 k-points) and 78 s (60 k-points) on 16 vCPUs (AMD EPYC).", "Together these used 9.2 vCPU-hours."]}}